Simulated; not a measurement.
{"formula": "Zr2TiS6", "space_group": "C2/m", "property": "lattice thermal conductivity", "of": {"temperature_K": 300}, "method": {"name": "the phonons' Boltzmann equation with three-phonon, four-phonon and isotope scattering, and wave-like tunnelling between branches, on forces from r²SCAN+rVV10", "program": "The DFT code, phono3py 4.13 and FourPhonon 1.3, with our own scripts for the force constants", "known_error": "In our test of r²SCAN+rVV10 near 300 K on 14 crystals of layers or chains, and none of molecules, it was typically a factor of 1.4 from the measured value, and mostly too high."}, "notes": ["Zr and Ti are ordered here on sites with like surroundings, over which a real sample may mix them at random. The conductivity is the ordered model's. Scattering by disorder is left out, so the disordered alloy's may be several times lower, above all where it mixes unlike masses.", "The conductivity is a mean over directions, for the perfect lattice as it is at 0 K, whether or not that survives to this temperature.", "The force constants were fitted to the forces in 158 randomly displaced supercells, with Born charges found by perturbation theory with r²SCAN.", "Across weak bonds the value is the least sure: in three layered crystals, other random supercells moved it by 11 to 24%, and the ratio of the best direction to the worst by up to 37%.", "The strongest bonds set the cubic forces' share, which says little of a loosely held atom.", "The carriers' medians are weighted by the heat that each mode carries, and that of the free path needn't be the product of the other two. These medians follow whichever modes still carry the heat, so more scattering can raise them.", "The carriers' speed along a direction is only its part that way, and the figures that name no direction are of the mean.", "Branches are counted from the lowest at each wavevector.", "The phonons' mesh has 1,050 wavevectors, and a listed mode's share of the heat is that of all its equivalent wavevectors together. The modes nearest Γ also stand for the longer waves that the mesh misses, so their shares, and those of the lowest frequencies, depend on the mesh. The four-phonon rates are sampled at random, so the lifetime and share of a mode that is scattered mostly that way can be far off.", "Tunnelling between branches is in the conductivity, and is left out of the shares of the heat and of the medians.", "An element's sites are numbered in the order in which the structure lists them.", "Wavevectors q are in the reciprocal axes of the conventional cell."], "caution": "Some of these results are doubtful; see the notes after them.", "values": {"conductivity_W_per_m_K": 4.3, "conductivity_by_axis_W_per_m_K": {"a": 2.7, "b": 5.4, "c": 3.8}, "principal_conductivities_W_per_m_K": [2.0, 5.4, 5.4], "isotopically_pure_conductivity_W_per_m_K": 4.3, "conductivity_in_100_nm_grains_W_per_m_K": 2.7, "conductivity_by_axis_within_one_100_nm_grain_W_per_m_K": {"a": 1.5, "b": 4.0, "c": 2.1}, "frequency_below_which_heat_is_carried_in_100_nm_grains_cm-1": {"50%": 54, "90%": 155}, "percent_of_heat_by_the_lowest_three_branches_in_100_nm_grains": 58, "lattice_thermal_diffusivity_mm2_per_s": 2.5, "isochoric_heat_capacity_MJ_per_m3_K": 1.71, "heat_carriers": {"median_free_path_nm": 58, "median_speed_km_per_s": 3.3, "median_lifetime_ps": 18, "percent_of_heat_capacity_that_carries_half_the_heat": 0.78}, "heat_carriers_along_the_best_direction": {"median_speed_km_per_s": 3.0, "median_lifetime_ps": 8.7, "percent_of_heat_capacity_that_carries_half_the_heat": 0.75}, "heat_carriers_along_the_worst_direction": {"median_speed_km_per_s": 2.0, "median_lifetime_ps": 40, "percent_of_heat_capacity_that_carries_half_the_heat": 0.13}, "frequency_below_which_heat_is_carried_cm-1": {"50%": 41, "90%": 128}, "percent_of_heat_by_frequency_cm-1": {"0 to 20": 12, "20 to 40": 35, "40 to 60": 23, "60 to 80": 7, "80 to 100": 5, "100 to 120": 6, "120 to 140": 3, "140 to 160": 3, "160 to 180": 2, "over 180": 4}, "percent_of_heat_by_branch": {"1": 27, "2": 24, "3": 21, "4": 7, "5": 4, "6": 7, "7 to 27": 10}, "modes_that_carry_the_most_heat": [{"branch": 3, "at": "q = (1/5, 0, 0)", "equivalent_wavevectors": 2, "frequency_cm-1": 24, "speed_km_per_s": 6.0, "lifetime_ps": 76, "percent_of_heat": 4.4}, {"branch": 3, "at": "q = (0, 0, 1/7)", "equivalent_wavevectors": 2, "frequency_cm-1": 33, "speed_km_per_s": 6.2, "lifetime_ps": 38, "percent_of_heat": 2.6}, {"branch": 2, "at": "q = (1/5, 0, −1/7)", "equivalent_wavevectors": 2, "frequency_cm-1": 15, "speed_km_per_s": 3.9, "lifetime_ps": 92, "percent_of_heat": 2.5}, {"branch": 1, "at": "q = (1/5, 0, 0)", "equivalent_wavevectors": 2, "frequency_cm-1": 13, "speed_km_per_s": 2.8, "lifetime_ps": 140, "percent_of_heat": 1.8}, {"branch": 2, "at": "q = (0, 1/15, 0)", "equivalent_wavevectors": 2, "frequency_cm-1": 24, "speed_km_per_s": 3.8, "lifetime_ps": 58, "percent_of_heat": 1.8}, {"branch": 2, "at": "q = (1/5, 1/15, 0)", "equivalent_wavevectors": 4, "frequency_cm-1": 28, "speed_km_per_s": 3.6, "lifetime_ps": 37, "percent_of_heat": 1.6}, {"branch": 3, "at": "q = (1/5, 0, −1/7)", "equivalent_wavevectors": 2, "frequency_cm-1": 22, "speed_km_per_s": 3.1, "lifetime_ps": 92, "percent_of_heat": 1.6}, {"branch": 3, "at": "q = (2/5, 0, 0)", "equivalent_wavevectors": 2, "frequency_cm-1": 47, "speed_km_per_s": 5.9, "lifetime_ps": 34, "percent_of_heat": 1.5}], "heat_capacity_weighted_anharmonic_linewidth_percent_of_frequency": 7.1, "cubic_forces_at_classical_thermal_displacements_percent_of_harmonic": 18, "four_phonon_percent_of_heat_carrying_phonons_scattering": 16, "tunnelling_percent_of_conductivity": 7}, "structure": {"cell": {"a": 13.212, "b": 3.594, "c": 8.53, "beta": 105.11}, "sites": [["Zr", "4i", 0.3338, 0, 0.6734], ["Ti", "2a", 0, 0, 0], ["S", "4i", 0.0252, 0, 0.2927], ["S", "4i", 0.3074, 0, 0.3625], ["S", "4i", 0.3699, 0, 0.9804]], "relaxed_in": "r²SCAN+rVV10", "starting_structure": "a calculated one from the Alexandria database"}, "ground_state": {"method": "r²SCAN+rVV10", "program": "dft", "energy_above_hull_meV_per_atom": 19, "magnetic_order": "none"}, "notes_on_the_results": {"notes": ["The direction of the lowest principal value lies 27° from a.", "The conductivity would be 23% higher without four-phonon scattering, and 1% lower in the relaxation-time approximation.", "Our own correction for the longest sound waves, which phono3py's mesh samples poorly, gives 12% of the conductivity.", "The grains' walls are taken to scatter every phonon. The conductivity in grains includes 0.31 W/(m K) of tunnelling, which was calculated again with the walls' scattering added to the modes' widths. The values by axis within one grain include tunnelling.", "Tunnelling isn't calculated again for the mean values without four-phonon scattering and with one isotope of each element, but is held at 0.31 W/(m K).", "By the fitted force constants, the lowest optical mode at Γ is 58 cm⁻¹, moving the atoms mostly along b, with 86% of its kinetic energy on Ti; and the lowest mode of the waves that double the cell, at q = (1, 0, 1/2), is 30 cm⁻¹, with 46% of its kinetic energy on Zr, 42% on S (14% on S3 and 14% on S1) and 12% on Ti. Under 40 cm⁻¹ the fit can be off by tens of cm⁻¹, and can hide a weak instability. A mode can be low because its atoms are heavy, so these shares needn't show which atom is held most loosely.", "At 300 K its phonons are strongly damped. Heat then also shifts their frequencies, which is left out, and can change the value by a third or more.", "A separate calculation of its harmonic spectrum, by frozen waves, found no imaginary mode at its own wavevectors.", "The remaining notes are on the crystal's structure and ground state.", "At its size, the gap in r²SCAN+rVV10 is typically 20 to 40% too narrow, by our tests, and can be under half the real one."]}, "run_times": {"this_property": ["Drawing of randomly displaced supercells: 1 s on 4 vCPUs (AMD EPYC).", "r²SCAN+rVV10 single point, 132 runs: from 5 s (36 atoms, 10 k-points) to 20 s (45 atoms, 24 k-points) on 16 vCPUs, summing to 20 min.", "r²SCAN+rVV10 single point, 30 runs (27 atoms): from 13 s (2×2×2 k-mesh) to 20 s (10 k-points) on 4 vCPUs (AMD EPYC), summing to 7.5 min.", "r²SCAN DFPT permittivity and Born charges with their ground state (9 atoms, 225 k-points, further k-points of its own for the field's response): 38 s on 16 vCPUs (AMD EPYC).", "phono3py and FourPhonon, phonon Boltzmann transport with three-phonon scattering and randomly sampled four-phonon processes, after a fit of force constants to given forces (9 atoms, 1,050 three-phonon q-points): 6.7 min on 16 vCPUs (AMD EPYC).", "Together these used 7.7 vCPU-hours."]}}